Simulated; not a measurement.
{"formula": "Li6O(PO4)Br", "space_group": "F-43m", "property": "elastic stiffness", "method": {"name": "r²SCAN, from the stresses under strains of about 1% with the atoms relaxed, at 0 K", "program": "dft", "known_error": "In our tests of r²SCAN on semiconductors and insulators without moments, the bulk modulus was typically 6% from the measured one (167 crystals), and the shear modulus 4%, mostly too high (57)."}, "notes": ["The constants are the independent ones, in Voigt's notation.", "The first three moduli are a polycrystal's, as Hill's means of Reuss's and Voigt's bounds, and they give the sound speeds and the Debye temperature. The hydrostatic bulk modulus is a single crystal's, in the limit of zero pressure. The minimum conductivity is Cahill's estimate of what vibrations alone would carry in the same solid fully disordered, at high temperature, and isn't the crystal's.", "An elastically stable crystal can still have unstable vibrations.", "The remaining notes are on the crystal's structure and ground state.", "The gap in r²SCAN is typically 20 to 30% too narrow, by our tests."], "values": {"bulk_modulus_GPa": 64.5, "shear_modulus_GPa": 37.1, "young_modulus_GPa": 93.3, "poisson_ratio": 0.26, "elastically_stable": true, "elastic_constants_GPa": {"C11": 110, "C12": 41.5, "C44": 38.9}, "density_g_per_cm3": 2.73, "hydrostatic_bulk_modulus_GPa": 64.5, "bulk_modulus_bounds_GPa": [64.5, 64.5], "shear_modulus_bounds_GPa": [37.0, 37.1], "universal_anisotropy_index": 0.02, "bulk_over_shear_modulus": 1.74, "young_moduli_along_x_y_z_GPa": [87.7, 87.7, 87.7], "linear_compressibilities_along_x_y_z_per_TPa": [5.17, 5.17, 5.17], "longitudinal_sound_speed_km_per_s": 6.46, "transverse_sound_speed_km_per_s": 3.69, "mean_sound_speed_km_per_s": 4.1, "debye_temperature_K": 550, "minimum_lattice_thermal_conductivity_W_per_m_K": 1.6}, "structure": {"cell": {"a": 8.271}, "sites": [["Li", "24f", 0.2329, 0, 0], ["P", "4c", 0.25, 0.25, 0.25], ["O", "4a", 0, 0, 0], ["O", "16e", 0.3579, 0.3579, 0.3579], ["Br", "4d", 0.75, 0.75, 0.75]], "relaxed_in": "r²SCAN", "starting_structure": "a calculated one from the Materials Project"}, "ground_state": {"method": "r²SCAN", "program": "dft", "energy_above_hull_meV_per_atom": 0, "magnetic_order": "none"}, "run_times": {"this_property": ["r²SCAN relaxation in a fixed cell for the elastic constants, 3 runs (13 atoms, 5×5×5 k-mesh): from 6 s (1 step) to 30 s (6 steps) on 4 vCPUs (AMD EPYC), summing to 66 s."]}}